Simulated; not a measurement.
{"title": "As₄(g) → As₄*, on InAs(110)", "sort": "adsorption of a growth species", "process": "epitaxy on InAs from the vapour, or its doping, pretreatment or contamination", "equation": "As₄(g) → As₄*", "surface": "InAs(110): unreconstructed, and the face of cleavage rather than the usual one of growth. It is clean. In the equation, * marks a group on the surface.", "molecules": ["tetraarsenic"], "series": [{"series": "adsorption of a growth species, as the reaction changes (crystal: InAs; face: (110); cover: none)", "what_changes": "the reaction", "here": "As₄(g) → As₄*"}, {"series": "adsorption of a growth species, as the crystal changes (reaction: As₄(g) → As₄*; face: (110); cover: none)", "what_changes": "the crystal", "here": "InAs"}, {"series": "adsorption of a growth species, as the face changes (reaction: As₄(g) → As₄*; crystal: InAs; cover: none)", "what_changes": "the face", "here": "(110)"}], "method": {"slab": "The slab has 5 atomic layers, and was built at the bulk's r²SCAN+rVV10 lattice constants. Its lowest layer is held, as is the underside's ending of H. The top's reconstruction and cover were chosen, and weren't tested against others. For this record DFT relaxed all but the 24 held atoms of the slab's 72 (In₃₀As₃₀H₁₂), in a periodic cell of 12.90 by 12.17 Å at 90° (1.57 nm²) that is 27.5 Å high.", "dft": "Plane-wave PAW DFT in our DFT code, with a cutoff of 510 eV (around which the plane waves fade out), a 2×2 mesh of k-points shifted from Γ by 0.5 and 0.5 of a step, Gaussian smearing of 0.02 eV and a dipole correction. Each gas is one molecule in a box, at the same cutoff. Structures were converged on r²SCAN+rVV10's own forces, to 0.03 eV/Å unless a doubt says otherwise, by our optimiser, in which a learned potential only chooses the next point. Each energy is then a single point with a search for lower electronic states, magnetic ones included. The values in HSE06-D3(BJ), rev-vdW-DF2, RPBE and ωB97M-V are such single points on r²SCAN+rVV10's structures, and not those methods' own minima or saddles. RPBE has no dispersion term, so can put a state that dispersion binds, as it does a large adsorbed molecule, far too high.", "search": "Where a state's sites or forms were searched, that was done with the potential PET-MAD (PET-MAD-S 1.6, learned from r²SCAN without spin), with D3(BJ) added. DFT relaxed the lowest few, and its lowest is given, passing over any that were seen to have split or swapped atoms. A lower form may exist."}, "known_errors": ["This sort of step hasn't been checked against measurements. Where 17 of our saddles' energies from the gas were set against experiments, mostly for small molecules on silicon and metals, r²SCAN+rVV10 was off by 0.38 eV on average (70% of their mean size), and too low in 16. On the same structures the error was 0.30 eV (55%) in rev-vdW-DF2, 0.28 eV (51%) in RPBE.", "On our structures, mostly of non-metals, VASP's single points repeated 133 of r²SCAN+rVV10's barriers to 0.008 eV on average (1% of their mean size), and 159 reaction energies to 0.012 eV (1%). A finer k-mesh moved such values by under 0.01 eV on average (under 1%), and by 0.17 eV at most.", "Energies are electronic ones, extrapolated to no smearing, with no zero-point, thermal or entropy terms and no spin–orbit coupling. They hold for this slab and coverage, and the slab's size wasn't varied for this case."], "values": [{"quantity": "adsorption energy", "definition": "The energy with the molecule in the lowest place that was found, less that of the surface and the molecule apart, so it's negative where it binds. No path from the gas was calculated.", "eV": {"r²SCAN+rVV10": -0.8, "HSE06-D3(BJ)": -1.22, "rev-vdW-DF2": -0.73, "RPBE": 0.13, "ωB97M-V": -0.73}, "agreement": "The slab's 4 methods with dispersion agree on the sign, and span 0.49 eV, or 61% of r²SCAN+rVV10's value. RPBE, without dispersion, has the opposite sign to r²SCAN+rVV10."}], "states": {"about": "All of these are r²SCAN+rVV10's, unless a key names another method. An atom's number is its place in the cell, and a bonded neighbour is any atom within about 1.3 times the sum of the covalent radii, which at a saddle can be a mere contact. Bader's charges are left out where their basins were doubtful, and on a slab with covalent bonds between like atoms, where their signs can mislead. Löwdin's are on another scale, and are too positive by the electrons that their orbitals miss, as their mean shows. A slab's gap and edges are those of the whole thin slab at its k-points, surface states and underside included, so they aren't the material's own. Those points omit Γ, so they can overstate even the slab's gap, and serve only to compare states. Where a molecule has no bound empty level, its LUMO is a state of its box. The dipole is the whole cell's, and is positive where its positive end is on top.", "each": [{"state": "the surface", "formula": "In₃₀As₃₀H₁₂", "forms_relaxed_by_dft": 1, "loewdin_charges_e": {"mean of all atoms": 0.02}, "gap_eV": {"r²SCAN+rVV10": 1.79, "HSE06-D3(BJ)": 2.13}, "band_edges_from_the_vacuum_eV": {"r²SCAN+rVV10": {"highest_filled": -5.36, "lowest_empty": -3.57}, "HSE06-D3(BJ)": {"highest_filled": -5.51, "lowest_empty": -3.38}}, "dipole_e_Å": 0.12}, {"state": "As₄ in the gas", "formula": "As₄", "bonded_neighbours_Å": {"As1": "As2 2.42, As4 2.42, As3 2.42", "As2": "As1 2.42, As3 2.42, As4 2.42"}, "loewdin_charges_e": {"As1": 0.07, "As2": 0.07, "mean of all atoms": 0.07}, "homo_lumo_gap_eV": {"r²SCAN+rVV10": 4.6, "HSE06-D3(BJ)": 5.15}}, {"state": "As₄ on the surface", "formula": "In₃₀As₃₄H₁₂", "forms_relaxed_by_dft": 4, "bonded_neighbours_Å": {"As73": "As74 2.40, As76 2.43, As75 2.59, As12 3.04, In7 3.02", "As74": "As73 2.40, As75 2.43, As76 2.46"}, "loewdin_charges_e": {"As73": 0.16, "As74": 0.13, "mean of all atoms": 0.03}, "gap_eV": {"r²SCAN+rVV10": 1.78, "HSE06-D3(BJ)": 2.12}, "band_edges_from_the_vacuum_eV": {"r²SCAN+rVV10": {"highest_filled": -5.05, "lowest_empty": -3.27}, "HSE06-D3(BJ)": {"highest_filled": -5.19, "lowest_empty": -3.08}}, "dipole_e_Å": 0.36, "positions_Å": "In7 0.00 5.64 15.83; As12 -2.19 10.45 16.20; As73 -1.05 7.94 17.48; As74 0.50 8.75 19.12; As75 0.52 6.35 18.79; As76 -1.41 7.37 19.82"}]}, "run_times": ["relaxations with the learned potential PET-MAD and D3(BJ) (76 atoms): 130 s on 8 vCPUs (AMD EPYC).", "r²SCAN+rVV10 relaxation in our DFT code, with the learned potential PET-MAD choosing the steps, 5 runs (72 to 76 atoms): 111 to 259 s each on 16 vCPUs (AMD EPYC, Intel Xeon).", "r²SCAN+rVV10 single point in our DFT code, with a search for lower electronic states, 5 runs (72 to 76 atoms): 195 to 317 s each on 16 vCPUs (Intel Xeon, Intel Xeon 6975P-C).", "rev-vdW-DF2 single point in our DFT code, with a search for lower electronic states, 2 runs (72 to 76 atoms): 139 to 184 s each on 16 vCPUs (AMD EPYC 9755, Intel Xeon).", "RPBE single point in our DFT code, with a search for lower electronic states, 2 runs (72 to 76 atoms): 160 to 164 s each on 16 vCPUs (AMD EPYC 9755, Intel Xeon).", "HSE06-D3(BJ) single point in our DFT code, with a search for lower electronic states, 2 runs (72 to 76 atoms): 24 to 31 s each on one H100.", "ωB97M-V single point in our DFT code, with a search for lower electronic states, 2 runs (72 to 76 atoms): 84 to 87 s each on one H100.", "r²SCAN+rVV10 relaxation of a molecule in our DFT code, with the learned potential PET-MAD choosing the steps (4 atoms): 13 s on 8 vCPUs (AMD EPYC).", "r²SCAN+rVV10 single point of a molecule in our DFT code, with a search for lower electronic states (4 atoms): 14 s on 8 vCPUs (AMD EPYC).", "rev-vdW-DF2 single point of a molecule in our DFT code, with a search for lower electronic states (4 atoms): 10 s on 8 vCPUs (AMD EPYC).", "RPBE single point of a molecule in our DFT code, with a search for lower electronic states (4 atoms): 6 s on 8 vCPUs (AMD EPYC).", "HSE06-D3(BJ) single point of a molecule in our DFT code, with a search for lower electronic states (4 atoms): 14 s on 8 vCPUs (AMD EPYC).", "ωB97M-V single point of a molecule in our DFT code, with a search for lower electronic states (4 atoms): 32 s on 8 vCPUs (AMD EPYC)."]}